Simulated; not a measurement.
{"formula": "MgNiRhSn", "space_group": "F-43m", "property": "Bader charges", "method": {"name": "r²SCAN, with Bader's analysis of the density", "program": "our DFT code", "known_error": "In our tests on over 100 crystals, our DFT code's and VASP's mean charges of an element differed by 0.01 e in the median, and by about 0.3 e at most, in perchlorates, where our DFT code's match a calculation with all the electrons."}, "notes": ["A Bader charge is not an oxidation state: in a salt it's usually smaller, and in an alloy it also counts how the atoms share the space.", "Our own script averages the atoms' charges, and gives any maximum of the density on a bond between two like atoms of a non-metal or metalloid to those atoms.", "Electrons between the atoms, as in an electride, count as an atom's unless the density has a maximum there.", "The values leave out spin–orbit coupling."], "values": {"mean_charges_e": {"Mg": 1.61, "Ni": -0.53, "Rh": -1.31, "Sn": 0.23}, "mean_basin_volumes_Å3": {"Mg": 5.2, "Ni": 15.4, "Rh": 21.3, "Sn": 18.2}}, "structure": {"cell": {"a": 6.219}, "sites": [["Mg", "4a", 0, 0, 0], ["Ni", "4c", 0.25, 0.25, 0.25], ["Rh", "4d", 0.75, 0.75, 0.75], ["Sn", "4b", 0.5, 0.5, 0.5]], "relaxed_in": "r²SCAN", "starting_structure": "a calculated one from the Open Quantum Materials Database"}, "ground_state": {"method": "r²SCAN", "program": "our DFT code", "energy_above_hull_meV_per_atom": 52, "magnetic_order": "none"}, "run_times": {"this_property": ["Our DFT code, r²SCAN single point with Bader charges (4 atoms, 15×15×15 k-mesh): 14 s on 4 vCPUs (AMD EPYC)."]}}